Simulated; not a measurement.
{"formula": "PbF4", "space_group": "I4/mmm", "property": "lattice thermal conductivity", "of": {"temperature_K": 300}, "method": {"name": "the phonons' Boltzmann equation with three-phonon, four-phonon and isotope scattering, and wave-like tunnelling between branches, on forces from r²SCAN+rVV10", "program": "The DFT code, phono3py 4.13 and FourPhonon 1.3, with our own scripts for the force constants", "known_error": "In our tests near 300 K, some in PBEsol, crystals that were too anharmonic for this method or had imaginary modes came out at 0.3 to 4 times the measured value."}, "notes": ["An element's sites are numbered in the order in which the structure lists them.", "Wavevectors q are in the reciprocal axes of the conventional cell.", "The vibrations are calculated without spin–orbit coupling, which can shift them with such heavy atoms.", "The remaining notes are on the crystal's structure and ground state.", "A real form can lie above another if it is made at high pressure or temperature. DFT can also misrank two forms, as r²SCAN puts rutile above anatase, and hcp Co above bcc.", "The gap of a halide in r²SCAN+rVV10 is typically 25 to 35% too narrow, by our tests."], "caution": "Some of these results are doubtful; see the notes after them.", "structure": {"cell": {"a": 4.276, "c": 7.72}, "sites": [["Pb", "2a", 0, 0, 0], ["F", "4c", 0, 0.5, 0], ["F", "4e", 0, 0, 0.2555]], "relaxed_in": "r²SCAN+rVV10", "starting_structure": "a measured one from the Crystallography Open Database"}, "values": {"conductivity_W_per_m_K": null}, "ground_state": {"method": "r²SCAN+rVV10", "program": "dft", "energy_above_hull_meV_per_atom": 33, "magnetic_order": "none"}, "notes_on_the_results": {"notes": ["The conductivity isn't settled, since at 300 K the calculated widths of its phonons are on average 8.7% of their frequencies, and we trust this perturbation theory only up to 8%. The fitted force constants give no imaginary phonon.", "The solution itself came to 2.38 W/(m K), as a mean over directions. That and the figures below may be far off, and count as no values. In our tests, crystals that were too anharmonic mostly came out at 0.4 to 0.9 times their measured conductivities, but CuI at 4 times. The force constants were fitted to the forces in 102 randomly displaced supercells, with Born charges found by perturbation theory with r²SCAN.", "By direction, the solution came to 3.06 W/(m K) in the plane of a and b, and 1.02 along c. The lowest isn't settled, since much of it is tunnelling between modes, which this method overestimates across weakly bound layers or chains.", "The heat capacity is 2.54 MJ/(m³ K). In displacements as large as classical thermal motion's, the cubic forces are 21% of the harmonic ones. The strongest bonds set that figure, which says little of a loosely held atom. Over all the modes, most of which carry little heat, the phonons' widths are on average 8.7% of their frequencies. Four-phonon collisions make 20% of the scattering of those that carry the heat.", "Half of the heat is carried by phonons below 49 cm⁻¹, and nine tenths below 136, in a spectrum that reaches 629 and whose widest gap runs from 231 to 428. Half is carried by free paths of over 6.4 nm, in modes that hold 2.2% of the heat capacity. Half is carried by phonons that are faster than 4.5 km/s, and half by those that live longer than 1.4 ps. These medians follow whichever modes still carry the heat, so more scattering can raise them.", "By frequency, 18% of the heat is carried below 40 cm⁻¹, and from there, in steps of 20 cm⁻¹, the shares are 43, 13, 8, 6, 4, 3 and 1%, with 5% above 180. By branch, counted from the lowest at each wavevector, the first 6 carry 19, 40, 22, 3, 4 and 2%, and the other 9 together 9%.", "These are the 8 modes with the largest shares of the heat on this mesh of 2,366 wavevectors, each with its number of equivalent wavevectors, its frequency, speed and lifetime, and their joint share: branch 2 at q = (2/13, 1/13, 1/7), ×16, 40 cm⁻¹, 5.5 km/s, 3.3 ps, 2.5%; branch 3 at q = (1/13, 0, 1/7), ×8, 38 cm⁻¹, 5.9 km/s, 4.3 ps, 2.4%; branch 2 at q = (3/13, 1/13, 1/7), ×16, 42 cm⁻¹, 5.3 km/s, 3.1 ps, 2.0%; branch 3 at q = (1/13, 0, 0), ×4, 37 cm⁻¹, 6.1 km/s, 5.4 ps, 1.8%; branch 2 at q = (2/13, 1/13, 2/7), ×16, 43 cm⁻¹, 5.3 km/s, 2.7 ps, 1.7%; branch 3 at q = (1/13, 1/13, 1/7), ×8, 40 cm⁻¹, 4.3 km/s, 6.1 ps, 1.6%; branch 2 at q = (2/13, 1/13, 0), ×8, 39 cm⁻¹, 5.6 km/s, 3.9 ps, 1.5%; branch 2 at q = (4/13, 1/13, 1/7), ×16, 44 cm⁻¹, 5.2 km/s, 2.4 ps, 1.4%. The modes nearest Γ also stand for the longer waves that the mesh misses, so their shares, and those of the lowest frequencies, depend on the mesh. The four-phonon rates are sampled at random, so the lifetime and share of a mode that is scattered mostly that way can be far off.", "It would be 25% higher without four-phonon scattering, the same with one isotope of each element, and the same by relaxation times, which treat every collision as resisting the flow. Tunnelling between modes gives 18% of it, or 0.43 W/(m K), which is left out of the shares of the heat above. Our own correction for the longest sound waves, which phono3py's mesh samples poorly, gives 4% of the conductivity. In grains of 100 nm, whose walls scatter every phonon, it is 2.21 W/(m K), or 93% as much. That includes 0.43 W/(m K) of tunnelling, which was calculated again with the walls' scattering added to the modes' widths. Of the heat in those grains, tunnelling aside, half is carried below 49 cm⁻¹ and nine tenths below 140, and the lowest three branches carry 80%. Tunnelling isn't calculated again for the mean values without four-phonon scattering and with one isotope of each element, but is held at 0.43 W/(m K).", "By the fitted force constants, the lowest optical mode at Γ is 104 cm⁻¹, moving the atoms mostly perpendicular to c, with 78% of its kinetic energy on F (53% on F2 and 25% on F1) and 22% on Pb; and the lowest mode of the waves that double the cell, at the zone-boundary point q = (0, 0, 1), is 21 cm⁻¹, moving the atoms mostly perpendicular to c, with 88% of its kinetic energy on Pb and 12% on F. Under 40 cm⁻¹ the fit can be off by tens of cm⁻¹, and can hide a weak instability. A mode can be low because its atoms are heavy, so these shares needn't show which atom is held most loosely.", "At 300 K its phonons are strongly damped. Heat then also shifts their frequencies, which is left out, and can change the value by a third or more.", "A separate calculation of its harmonic spectrum, by frozen waves, found no imaginary mode at its own wavevectors.", "The remaining notes are on the crystal's structure and ground state.", "The crystal lies 33 meV per atom above another structure of this formula, one from OQMD in space group I4_1/amd."]}, "run_times": {"this_property": ["Drawing of randomly displaced supercells: 1 s on 4 vCPUs (AMD EPYC).", "r²SCAN+rVV10 single point, 102 runs: from 5 s (20 atoms, 2×2×2 k-mesh) to 17 s (30 atoms, 12 k-points) on 4 vCPUs (AMD EPYC), summing to 16 min.", "r²SCAN+rVV10 single point, 4 runs (30 atoms, 16 k-points): 6 to 8 s each on 16 vCPUs (AMD EPYC), summing to 29 s.", "r²SCAN DFPT permittivity and Born charges with their ground state (5 atoms, 200 k-points, further k-points of its own for the field's response): 17 s on 4 vCPUs (AMD EPYC).", "phono3py and FourPhonon, phonon Boltzmann transport with three-phonon scattering and randomly sampled four-phonon processes, after a fit of force constants to given forces (5 atoms, 2,366 three-phonon q-points): 4.2 min on 16 vCPUs (AMD EPYC).", "Together these used 2.4 vCPU-hours."]}}